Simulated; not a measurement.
{"formula": "Na3FePd2O6", "space_group": "P-1", "property": "orbital make-up of the electronic states", "method": {"name": "r²SCAN+U (U = 2.5 eV on Fe), with Löwdin's projections of the states", "program": "our DFT code", "known_error": "In our tests on eleven compounds of Cr to Ni, VASP's U, which acts on other orbitals than our DFT code's, gave the d states 1 to 9 points more of the valence edge, in one made the lowest empty state another band's, and moved the d states' centre up by up to 0.4 eV and the anion's p down by up to 0.6 in the five where those were compared, while another choice of orbitals often changes a share by 10 to 60% of itself."}, "notes": ["Our DFT code projects the states on free atoms' orbitals, made orthogonal by Löwdin's method, and our own script averages over energy, so counts and shares are approximate.", "A shell's centre is the mean energy of the middle 80% of its filled states, over all its element's atoms, and its marks are the means around their 10% and 90% points. Its count includes its share of the bonds, so a formally empty shell has one too.", "What a shell has below the lowest energy that is counted, as in the 2s bands of N, O and F, is left out, so its count can be short.", "Energies are from the valence-band top, and states are counted down to −12 eV. A shell may have gaps between its marks, so its centre is a mean and needn't be a level. Weight in a distant band can pull a mark far out, and the centre too.", "The U lowers the filled states of the shell that it acts on and raises the empty ones, so these figures depend on its size.", "The shares of the highest filled and the lowest empty state are means over any states that are degenerate with them. Those within 0.3 eV can differ, since a flatter band nearby can outweigh that state.", "The rest of the states lies in shells that aren't named, such as most elements' outer s, or in no orbital, as between the atoms. Most metals' empty p shells aren't projected on, so their neighbours' counts and shares take in part of that weight.", "The remaining notes are on the crystal's structure and ground state.", "r²SCAN+U can choose the wrong magnetic order, or give one to a crystal that really has none."], "caution": "The crystal's structure or ground state is in some doubt; see the notes after the results.", "values": {"filled_shells": {"Fe 3d": {"electrons_per_atom": 5.7, "centre_eV": -6.64, "lower_mark_eV": -7.6, "upper_mark_eV": -2.7}, "Pd 4d": {"electrons_per_atom": 8.2, "centre_eV": -3.48, "lower_mark_eV": -6.1, "upper_mark_eV": -1.1}, "O 2p": {"electrons_per_atom": 5.1, "centre_eV": -3.7, "lower_mark_eV": -6.0, "upper_mark_eV": -1.3}}, "shares_within_0.3_eV_of_the_valence_band_top_percent": {"O 2p": 53, "Pd 4d": 40, "Fe 3d": 2, "the rest": 5}, "shares_within_0.3_eV_of_the_conduction_band_bottom_percent": {"Pd 4d": 50, "O 2p": 37, "Fe 3d": 5, "the rest": 8}, "shares_of_the_highest_filled_state_percent": {"O 2p": 56, "Pd 4d": 36, "Fe 3d": 5, "the rest": 3}, "shares_of_the_lowest_empty_state_percent": {"Pd 4d": 51, "O 2p": 37, "the rest": 12}}, "structure": {"cell": {"a": 5.332, "b": 5.334, "c": 5.535, "alpha": 72.2, "beta": 80.48, "gamma": 63.19}, "sites": [["Na", "1a", 0, 0, 0], ["Na", "2i", 0.3412, 0.3274, 0.004], ["Fe", "1g", 0, 0.5, 0.5], ["Pd", "2i", 0.3314, 0.8324, 0.5013], ["O", "2i", 0.0214, 0.7375, 0.7147], ["O", "2i", 0.309, 0.5894, 0.2897], ["O", "2i", 0.3321, 0.1027, 0.7021]], "relaxed_in": "r²SCAN+U (U = 2.5 eV on Fe)", "starting_structure": "a calculated one from the Alexandria database"}, "ground_state": {"method": "r²SCAN+U", "program": "our DFT code", "energy_above_hull_meV_per_atom": 79, "magnetic_order": "antiferromagnetic"}, "notes_on_the_results": {"notes": ["The remaining notes are on the crystal's structure and ground state.", "The crystal's relaxation began in space group C2/m with 12 atoms in the primitive cell, and didn't keep that symmetry.", "A non-collinear magnetic order, of which none was calculated, is likely to be lower.", "The crystal has moments on Pd, which has no U, and in our tests on such compounds the gap in r²SCAN+U was typically a third of HSE06's."]}, "run_times": {"this_property": ["Our DFT code, r²SCAN+U single point with density of states (24 atoms, 144 k-points, 726-point k-mesh for the density of states, spin-polarised): 3.6 min on 16 vCPUs (Intel Xeon)."]}}